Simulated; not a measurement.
{"formula": "Sr2PtBi2", "space_group": "C2/m", "property": "Bader charges", "method": {"name": "r²SCAN+rVV10, with Bader's analysis of the density", "program": "our DFT code", "known_error": "In our tests on over 100 crystals, our DFT code's and VASP's mean charges of an element differed by 0.01 e in the median, and by about 0.3 e at most, in perchlorates, where our DFT code's match a calculation with all the electrons."}, "notes": ["Sites are numbered by element in the order of the structure's list, and are given only where an element's atoms differ by 0.05 e or more.", "A Bader charge is not an oxidation state: in a salt it's usually smaller, and in an alloy it also counts how the atoms share the space.", "Our own script averages the atoms' charges, and gives any maximum of the density on a bond between two like atoms of a non-metal or metalloid to those atoms.", "Electrons between the atoms, as in an electride, count as an atom's unless the density has a maximum there.", "The values leave out spin–orbit coupling."], "caution": "The crystal's structure or ground state is in some doubt; see the notes after the results.", "values": {"mean_charges_e": {"Sr": 1.36, "Pt": -1.3, "Bi": -0.71}, "charges_of_unlike_sites_e": {"Bi1": -0.24, "Bi2": -1.19}, "mean_basin_volumes_Å3": {"Sr": 20.8, "Pt": 30.9, "Bi": 38.8}}, "structure": {"cell": {"a": 11.762, "b": 4.796, "c": 12.106, "beta": 118.44}, "sites": [["Sr", "4i", 0.0029, 0, 0.3353], ["Sr", "4i", 0.183, 0, 0.1237], ["Pt", "4i", 0.2765, 0, 0.6605], ["Bi", "4i", 0.3402, 0, 0.4502], ["Bi", "4i", 0.4764, 0, 0.1267]], "relaxed_in": "r²SCAN+rVV10", "starting_structure": "a calculated one from the Alexandria database"}, "ground_state": {"method": "r²SCAN+rVV10", "program": "our DFT code", "energy_above_hull_meV_per_atom": 51, "magnetic_order": "ferromagnetic", "kind_of_order_is_decided_in_this_method": false}, "notes_on_the_results": {"notes": ["The remaining notes are on the crystal's structure and ground state.", "The magnetic order is undecided, since a rougher run with opposed spins, which are slight within the atomic spheres, ended near or below parallel spins and wasn't followed up. DFT often gives a metal weak moments that the real one lacks, so this one's may not be real."]}, "run_times": {"this_property": ["Our DFT code, r²SCAN+rVV10 single point with Bader charges (10 atoms, 405 k-points, spin-polarised): 67 s on 16 vCPUs (AMD EPYC)."]}}